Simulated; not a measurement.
{"formula": "La3AgSiSe7", "space_group": "P6_3", "property": "point defect", "of": {"defect": "Al on Si's site"}, "method": {"name": "HSE06 supercell at one k-point, with the atoms held where r²SCAN left them after a search in PBEsol, and corrected for its size", "program": "VASP 6.6.1, with our DFT code for the band gap and the permittivities, and pydefect 0.10.1 for the correction", "known_error": "Only two deep acceptors' levels were checked, which were 0.06 and 0.13 eV deeper than measured; it binds localised holes less deeply than our study in r²SCAN, by up to 2 eV in the widest gaps."}, "notes": ["Charges from +1 to −1 were calculated, in a supercell of 48 atoms whose images lie 10.9 Å apart. There, at one mean-value k-point, away from Γ, VASP relaxed ten defect structures with PBEsol, and then, with r²SCAN, the best at each charge that the defect held. A relaxation stops, often at its first step in the second functional, once it is predicted to gain under 4 meV more in the first or 8 meV in the second, and that gain is counted. One that runs out of steps may have up to 50 meV left. The size correction (after Kumagai and Oba) uses a static permittivity of 15.5 to 16.1 by axis.", "This Al has no valence electron left to give once the defect's charge is −1, so at +1 the further holes are on the host's atoms. Only the nearest neighbours are listed, so longer bonds may be left out.", "The remaining notes are on the crystal's structure and ground state.", "r²SCAN puts Cu's and Ag's filled d levels too high, so such a compound's gap is typically 0.6 to 1.1 eV too narrow, and can close."], "caution": "Some of these results are doubtful; see the notes after them.", "values": {"host_band_gap_eV": 2.36, "stable_charges": [1, -1], "further_charges_may_be_stable": true, "transition_levels": [{"charges": "+1/-1", "above_valence_band_eV": 0.17, "below_conduction_band_eV": 2.19}]}, "structure": {"cell": {"a": 10.9, "c": 6.103}, "sites": [["Ag", "2a", 0, 0, 0], ["La", "6c", 0.1247, 0.3578, 0.4606], ["Si", "2b", "1/3", "2/3", 0.8696], ["Se", "2b", "1/3", "2/3", 0.2381], ["Se", "6c", 0.0916, 0.266, 0.9745], ["Se", "6c", 0.1125, 0.5884, 0.7249]], "relaxed_in": "r²SCAN", "starting_structure": "a measured one from the Crystallography Open Database"}, "ground_state": {"method": "r²SCAN", "program": "our DFT code", "energy_above_hull_meV_per_atom": 0, "magnetic_order": "none"}, "notes_on_the_results": {"notes": ["VASP then ran HSE06 on three of the defect's structures and on the perfect cell, with the atoms held. Those are the states that were stable in r²SCAN or might become so, and the hybrid hasn't tested any other charge. The valence-band top is the perfect cell's highest level, moved by r²SCAN's step from its k-point to the true top, and the gap of 2.4 eV is HSE06's by our DFT code.", "As the Fermi level rises through the gap, the defect's charge goes from +1 to −1. (+1/−1) lies 0.17 eV above the valence-band top and 2.19 eV below the conduction-band bottom. It takes more than one electron at once, but there the charge 0 lies 0.04 eV higher, so near that a negative U isn't shown.", "Counting from the valence-band top, the study from r²SCAN's energies, in the same gap, has (0/−1) at 0.22 eV. That study's energy at a charge of 0 isn't plain r²SCAN's, whose self-interaction tends to spread a carrier. The trapped hole's energy is taken from its orbital, as calculated in the same structure without that carrier.", "At a charge of −1, it has 4 Se at 2.34 to 2.40 Å, where Si had 4 Se at 2.25 to 2.29 Å. At a charge of +1, it has 4 Se at 2.30 to 2.58 Å, where Si had 4 Se at 2.25 to 2.29 Å, and lies 0.5 Å off the site, and one Se atom has moved 1.2 Å off its site, and two Se have formed a bond of 2.48 Å.", "Much of the conduction-band bottom lies on La, whose 4f levels r²SCAN misplaces, so the defect's levels are less sure than usual.", "No starting structure put a second hole into the first one's distortion, so a state with two may lie lower than any here, which would deepen its level or add one.", "The remaining notes are on the crystal's structure and ground state.", "Its volume ends 8% larger than in the measured structure from which it began, which is beyond the usual error."]}, "run_times": {"this_property": ["Our DFT code, r²SCAN single point (24 atoms, 36 k-points): 45 s on 4 vCPUs (Intel Xeon).", "Our DFT code, HSE06 single point with band energies (24 atoms, 36 k-points, bands at 2 k-points): 6.8 min on 32 vCPUs (Intel Xeon).", "Our DFT code, r²SCAN single point with band energies (24 atoms, 45 k-points, bands at 4 k-points): 52 s on 4 vCPUs (Intel Xeon).", "Our DFT code, r²SCAN DFPT Γ-point phonons, permittivity and Born charges with their ground state (24 atoms, 45 k-points, further k-points of its own for the field's response): 3.1 min on 16 vCPUs (AMD EPYC).", "pydefect, finite-size charge corrections, 17 runs: 1 to 4 s each on 4 vCPUs (AMD EPYC), summing to 39 s.", "Its runs, timed or not, include those on the perfect crystal, and the semilocal search for the defect's structures."]}}